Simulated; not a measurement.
{"material": "amorphous In₇₉Zn₁₁Al₁₀ oxide", "nominal_atomic_percent": {"Al": 4.09, "In": 32.31, "O": 59.1, "Zn": 4.5}, "how_its_cells_were_made": "The learned potential PET-MAD-S 1.6 cooled 6 melts of about 99 atoms (starting temperature 3100 to 3600 K) at 69 to 230 K/ps, with its pressure corrected to DFT's, to 45% of their starting temperature, and then to 300 K in a few ps. VASP, in r²SCAN+rVV10 without spin, then relaxed each glass's atoms and volume at 0 K. Springs kept the hot anions from pairing. So fast a quench leaves more disorder than a real glass has, and the composition may really crystallise or unmix.", "cell": "Number 6 of 6. One cell's values scatter about the glass's.", "atoms_in_the_cell": {"Al": 4, "In": 32, "O": 59, "Zn": 5}, "structure": {"method": "A learned potential's quench, last relaxed in r²SCAN+rVV10 by our DFT code.", "cubic_cell_side_angstrom": 10.931, "positions_angstrom": {"Al": [[7.31, 7.89, 4.37], [9.8, 9.61, 2.86], [3.91, 1.56, 2.65], [1.7, 9.77, 9.65]], "In": [[2.36, 6.13, 5.63], [7.51, 0.54, 8.51], [5.92, 4.66, 3.55], [10.57, 4.29, 0.19], [5.28, 7.66, 2.18], [3.4, 0.65, 7.43], [8.84, 5.42, 2.57], [3.74, 8.15, 8.33], [6.48, 2.24, 5.64], [7.05, 2.77, 0.69], [9.87, 4.26, 6.04], [3.97, 9.43, 4.9], [6.32, 10.86, 2.89], [10.18, 6.77, 8.27], [1.42, 6.83, 2.59], [1.08, 9.03, 6.5], [2.18, 9.57, 1.65], [1.38, 4.03, 8.16], [8.21, 3.67, 8.64], [0.88, 1.17, 5.09], [2.4, 1.83, 10.67], [5.62, 5.98, 9.9], [10.54, 8.19, 0.42], [4.93, 10.76, 10.85], [6.17, 5.75, 6.7], [10.78, 1.19, 8.29], [1.45, 3.5, 2.7], [8.9, 10.68, 5.48], [9.12, 2.14, 3.14], [7.53, 8.74, 10.82], [4.91, 3.07, 9.01], [3.43, 3.24, 5.35]], "O": [[5.35, 4.12, 0.02], [8.95, 9.35, 1.34], [0.44, 5.49, 9.6], [3.4, 9.44, 10.05], [7.99, 2.15, 7.1], [5.94, 8.91, 3.97], [4.12, 1.19, 9.48], [4.77, 2.21, 6.86], [10.3, 6.31, 1.46], [7.54, 1.0, 4.26], [6.89, 4.28, 5.35], [10.25, 2.61, 4.87], [2.27, 10.55, 5.69], [3.04, 7.95, 6.29], [4.18, 5.13, 6.09], [5.95, 9.52, 1.31], [3.6, 6.35, 9.43], [1.68, 7.75, 0.6], [3.12, 2.82, 1.53], [0.36, 2.26, 10.64], [3.15, 0.37, 1.24], [0.72, 5.45, 6.82], [6.23, 4.58, 8.4], [8.56, 4.09, 10.65], [3.32, 8.35, 2.95], [9.21, 7.83, 9.81], [8.83, 8.82, 4.17], [2.27, 1.84, 3.72], [9.57, 5.56, 4.47], [1.87, 5.14, 1.31], [10.39, 3.61, 2.2], [10.39, 3.17, 7.97], [4.44, 0.21, 3.75], [0.4, 8.88, 2.53], [6.48, 9.98, 9.56], [10.67, 0.04, 6.52], [2.86, 3.55, 9.45], [6.81, 2.16, 9.6], [1.99, 2.36, 6.68], [4.89, 2.81, 3.88], [10.16, 8.15, 6.7], [10.16, 0.2, 3.69], [4.59, 9.86, 7.07], [0.62, 10.17, 0.06], [5.55, 1.39, 1.51], [9.35, 0.28, 9.39], [7.13, 6.59, 3.19], [8.78, 5.36, 7.5], [5.73, 7.34, 8.23], [1.38, 8.46, 8.53], [7.1, 7.43, 5.99], [2.14, 4.6, 4.26], [7.4, 10.37, 6.76], [8.52, 1.29, 1.35], [6.45, 7.06, 0.46], [1.71, 0.38, 8.76], [7.57, 3.74, 2.55], [4.52, 5.75, 2.53], [1.04, 7.36, 4.56]], "Zn": [[3.84, 4.57, 1.15], [10.08, 7.24, 5.05], [2.08, 6.18, 10.48], [9.99, 0.7, 0.24], [6.43, 8.85, 7.28]]}}, "density": {"method": "The volume that VASP's r²SCAN+rVV10 gave after the learned potential's quench.", "known_error": "It was 4% from the measured density (root mean square) in 45 oxide glasses and dense films.", "g_per_cm3": 6.42}, "thermal_conductivity": {"method": "Calculated by the harmonic theory of Allen and Feldman, in r²SCAN+rVV10 without spin, by our plane-wave PAW DFT code. That relaxed the cell's atoms again at its volume, to 0.003 eV/Å, and found its force constants by perturbation theory, at 500 eV and Γ. They were interpolated to 4×4×4 wavevectors, with the long-ranged forces of the Born charges. A mode's diffusivity sums its couplings to the others by the heat flux, and we gave that sum's delta function a Gaussian's standard deviation of 1 meV, which is four spacings of the lower half of the modes. The modes have Bose–Einstein statistics, and the structure is frozen at every temperature. Anharmonicity, the long free paths of sound waves, any electrons' heat and a film's interfaces are left out.", "known_error": "It usually reads low, and it failed its check on films. For about 55 bulk oxide glasses at room temperature, it gave a median 0.8 of the measured value, and 0.65 to 1.1 for eight in ten. About a quarter of those were measured as diffusivities, which we multiplied by our own heat capacities. For 19 oxide and nitride films the median was 0.8 too, but that range was 0.5 to 1.6, and it predicted the changes between one laboratory's films no better than assuming none. In–Zn and In–Ga–Zn oxides read 0.45 to 0.75, and no oxide of Hf or Zr could be checked. Other temperatures are nearly unchecked, and the cold values can be much lower still, as Si₃N₄'s was at 100 K.", "cautions": ["Some of these results are doubtful; see the notes after them."], "at_300_k_w_per_m_k": 0.739, "along_x_y_and_z_at_300_k_w_per_m_k": [0.731, 0.739, 0.745], "by_temperature_w_per_m_k": {"100 K": 0.428, "150 K": 0.556, "200 K": 0.642, "250 K": 0.699, "300 K": 0.739, "400 K": 0.785, "500 K": 0.81, "600 K": 0.825}, "notes_on_the_results": {"cautions": ["In this cell, some interpolated modes away from Γ are imaginary, and are left out."]}}, "dielectric_response": {"method": "Perturbation theory in r²SCAN+rVV10 by our DFT code, on a shifted 2×2×2 mesh, with the ions' part from the harmonic modes at Γ. One soft mode can dominate that part in a cell.", "known_error": "These weren't themselves checked against measurements. In 356 oxide cells both constants were a median 2% above those of a method in VASP, whose static constant erred by about 25% against measured oxides. That one was 1.6 to 1.8 times too high for five of nine films with much La or Zr, and only 0.4 to 0.6 of the four highest measured constants, those of Nb₂O₅, SrTa₂O₆, LaLuO₃ and a bismuth borate.", "electronic_dielectric_constant": 4.33, "static_dielectric_constant": 17.2, "mean_born_charges_e": {"Al": 2.81, "In": 3.21, "O": -2.11, "Zn": 2.13}}, "notes_on_the_results": {"remarks": ["1 of the 6 melts showed Bragg peaks at first, and ended amorphous only when cooled again, faster."]}, "run_times": ["r²SCAN+rVV10 relaxation, perturbation theory with a field and Allen–Feldman sums in our DFT code (100 atoms): 647 s on 16 vCPUs (AMD EPYC)."]}